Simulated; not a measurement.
{"formula": "Co2Ge3Te3", "space_group": "R-3", "property": "point defect", "of": {"defect": "I on Te's site", "site": ["Te", "18f", 0.018, 0.1791, 0.3344]}, "method": {"name": "r²SCAN supercell at one k-point, searched from several starting structures in PBEsol, corrected for its size, and set against HSE06's band edges", "program": "VASP 6.6.1, with our DFT code for the band edges and the permittivity, and pydefect 0.10.1 for the correction", "known_error": "Twenty donors' levels were 0.15 eV from measured ones on average, but the seven deeper than 0.1 eV were 0.4 off and the worst 1.4; formation energies were 0.5 eV off for Schottky and Frenkel pairs, nearly all in halides, and a like calculation of neutral oxygen vacancies was 0.8 eV off."}, "notes": ["I₂ is taken as no richer than at 1000 K and 1 bar, and all else is at 0 K.", "Only the nearest neighbours are listed, so longer bonds may be left out. HSE06 may make the gap of a non-magnetic compound of Co far too wide, as it does pyrite's by over 1 eV, so levels may lie nearer one edge or both than is given. The edges' error also passes into the formation energies of charged states, and of those with a shallow or localised carrier."], "caution": "Some of these results are doubtful; see the notes after them.", "structure": {"cell": {"a": 12.328, "c": 15.104}, "sites": [["Co", "6c", 0, 0, 0.2444], ["Co", "18f", 0.0013, 0.499, 0.2472], ["Ge", "18f", 0.0052, 0.8407, 0.1609], ["Ge", "18f", 0.0509, 0.782, 0.4488], ["Te", "18f", 0.018, 0.1791, 0.3344], ["Te", "18f", 0.0545, 0.601, 0.6014]], "relaxed_in": "r²SCAN", "starting_structure": "a calculated one from the Materials Project"}, "values": {"host_band_gap_eV": 1.1, "stable_charges": [1, 0], "further_charges_may_be_stable": true, "transition_levels": [{"charges": "+1/0", "above_valence_band_eV": 1.08, "below_conduction_band_eV": 0.02, "kind": "shallow donor"}], "formation_energy_with_fermi_level_at_valence_band_top_eV": {"+1": 1.07, "0": 2.15}, "formation_energy_with_fermi_level_in_mid_gap_eV": 1.62, "growth_for_these_energies": {"favours_the_defect": "most", "chemical_potentials_from_elements_at_0_K_eV": {"I": -1.06, "Te": -0.25}, "in_equilibrium_with": ["elemental Ge", "I₂ gas at 1000 K and 1 bar", "solid CoGe (structure by analogy)"]}}, "ground_state": {"method": "r²SCAN", "program": "our DFT code", "energy_above_hull_meV_per_atom": 0, "magnetic_order": "none"}, "notes_on_the_results": {"notes": ["Charges from +1 to −1 were calculated, in a supercell of 64 atoms whose images lie 12.3 Å apart. There, at one mean-value k-point, away from Γ, VASP relaxed eleven defect structures with PBEsol, and then, with r²SCAN, the best at each charge that the defect held. A relaxation stops, often at its first step in the second functional, once it is predicted to gain under 4 meV more in the first or 8 meV in the second, and that gain is counted. One that runs out of steps may have up to 50 meV left. The size correction (after Kumagai and Oba) uses a static permittivity of 30. Of two sites it is on the one that is lowest at a charge of +1, by 0.02 eV in PBEsol. Its other charges were started only there, and on another site its levels may differ.", "Aligned by the mean electrostatic potential, HSE06's valence-band top lies 0.13 eV below r²SCAN's, and its conduction-band bottom 0.28 eV above r²SCAN's, whose gap is 0.68 eV with the supercell's settings. These values leave out spin–orbit coupling, which narrows the ground state's gap by 0.02 eV. Unless it is said below, a deep level stays put while those edges move, so its depth changes by that edge's shift.", "The level (+1/0) is shallow: no deeper state of its electron was found by a search that began in PBEsol, and a hydrogen-like model with a calculated band mass of 1.1 free-electron masses binds it by roughly 0.016 eV.", "At a charge of +1, it has 2 Co at 2.51 to 2.55 Å and 1 Ge at 2.87 Å, where Te had 2 Co at 2.51 to 2.55 Å and 2 Ge at 2.75 to 2.93 Å (of which 1 Ge is now 3.20 Å away).", "This method can miss carriers that trap themselves on low-spin Co in its oxides, so it may miss one on Co here, and a shallow level may in truth be deep. At a charge of −1 the extra electrons spread widely from each of the search's usual starting structures that settled in PBEsol, whose conduction band lies too low. So four distorted starting structures were relaxed again at a k-point where that band lies 0.10 eV higher. None gave a settled structure with those electrons localised in the gap. A DX centre isn't ruled out.", "The remaining notes are on the crystal's structure and ground state.", "Without spin–orbit coupling, a narrow gap in r²SCAN of a compound of Sb, Te, Hg or Tl can be too wide as well as too narrow."]}, "run_times": {"this_property": ["Our DFT code, HSE06 single point with band energies (32 atoms, 3×3×3 k-mesh, bands at 4 k-points): 8.6 min on 32 vCPUs (AMD EPYC).", "Our DFT code, HSE06 single point (32 atoms, 3×3×3 k-mesh): 4.8 min on 32 vCPUs (AMD EPYC).", "Our DFT code, r²SCAN single point with band energies (32 atoms, 32 k-points, bands at 4 k-points): 13 s on 16 vCPUs (AMD EPYC).", "Our DFT code, r²SCAN DFPT Γ-point phonons, permittivity and Born charges with their ground state (32 atoms, 54 k-points, further k-points of its own for the field's response): 16 min on 16 vCPUs (AMD EPYC).", "pydefect, finite-size charge corrections, 10 runs: 2 to 3 s each on 4 vCPUs (AMD EPYC), summing to 23 s.", "Its runs, timed or not, include those on the perfect crystal, and any on an element, but not those behind its hull of competing phases."]}}